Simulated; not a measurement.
{"formula": "Hf3Rh4Zn", "space_group": "P4/mmm", "property": "plasma frequency and Fermi velocity", "method": {"name": "r²SCAN", "program": "The DFT code and BoltzTraP2 26.3.1", "known_error": "In our tests on 28 metals, its plasma frequencies missed the measured ones by 13% in the median and were mostly too high, most of all in the magnets Fe and FeSn, at 1.7 and 2.6 times the measured."}, "notes": ["BoltzTraP2 interpolated the bands from 384 irreducible k-points. The sums over the Fermi surface are at 300 K, without spin–orbit coupling. The plasma frequency is Drude's, unscreened. All electrons are taken to have one mean free path λ, which isn't calculated. Correlations that make electrons heavier are left out."], "structure": {"cell": {"a": 4.568, "c": 6.234}, "sites": [["Hf", "1a", 0, 0, 0], ["Hf", "1b", 0, 0, 0.5], ["Hf", "1c", 0.5, 0.5, 0], ["Rh", "4i", 0, 0.5, 0.2492], ["Zn", "1d", 0.5, 0.5, 0.5]], "relaxed_in": "r²SCAN", "starting_structure": "a calculated one from the Alexandria database"}, "values": {"plasma_frequency_eV": 4.7, "rms_fermi_velocity_1e5_m_per_s": 4.77, "resistivity_times_mean_free_path_1e-16_ohm_m2": 11.2, "lowest_plasma_frequency_eV": 3.11, "highest_plasma_frequency_eV": 5.32, "resistivity_times_mean_free_path_along_best_axis_1e-16_ohm_m2": 9.05, "resistivity_times_mean_free_path_along_worst_axis_1e-16_ohm_m2": 21.7}, "ground_state": {"method": "r²SCAN", "program": "dft", "energy_above_hull_meV_per_atom": 58, "magnetic_order": "none"}, "notes_on_the_results": {"notes": ["The plasma frequency is 5.32 eV in the ab plane and 3.11 along c, with a root mean square of 4.70. On their own k-mesh, these sums have 0.61 states per eV and atom at the Fermi level.", "The resistivity times λ is 9.05 × 10⁻¹⁶ Ω m² in the ab plane and 21.7 along c, with a harmonic mean of 11.2."]}, "run_times": {"this_property": ["r²SCAN single point with band energies, 2 runs (8 atoms, 360 k-points): 16 s (bands at 70 k-points) and 24 s (bands at 165 k-points) on 4 vCPUs (AMD EPYC).", "r²SCAN single point with band energies, 3 runs (8 atoms, 360 k-points): from 6 s (bands at 384 k-points) to 15 s (bands at 320 k-points) on 16 vCPUs (AMD EPYC), summing to 34 s.", "BoltzTraP2, band interpolation and Boltzmann transport, 3 runs (8 atoms): from 3 s (6 bands, 70 irreducible k-points) to 5 s (7 bands, 384 irreducible k-points) on 4 vCPUs (Intel Xeon), summing to 12 s.", "Together these used 13 vCPU-minutes."]}}